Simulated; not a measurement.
{"formula": "LaNiSb", "space_group": "P6_3mc", "property": "Bader charges", "method": {"name": "r²SCAN, with Bader's analysis of the density", "program": "our DFT code", "known_error": "In our tests on over 100 crystals, our DFT code's and VASP's mean charges of an element differed by 0.01 e in the median, and by about 0.3 e at most, in perchlorates, where our DFT code's match a calculation with all the electrons."}, "notes": ["A Bader charge is not an oxidation state: in a salt it's usually smaller, and in an alloy it also counts how the atoms share the space.", "Our own script averages the atoms' charges, and gives any maximum of the density on a bond between two like atoms of a non-metal or metalloid to those atoms.", "Electrons between the atoms, as in an electride, count as an atom's unless the density has a maximum there.", "The values leave out spin–orbit coupling."], "values": {"mean_charges_e": {"La": 1.54, "Ni": -0.55, "Sb": -1.0}, "mean_basin_volumes_Å3": {"La": 22.8, "Ni": 18.5, "Sb": 30.2}}, "structure": {"cell": {"a": 4.398, "c": 8.531}, "sites": [["La", "2a", 0, 0, 0], ["Ni", "2b", "1/3", "2/3", 0.2416], ["Sb", "2b", "1/3", "2/3", 0.7507]], "relaxed_in": "r²SCAN", "starting_structure": "a calculated one from the Alexandria database"}, "ground_state": {"method": "r²SCAN", "program": "our DFT code", "energy_above_hull_meV_per_atom": 54, "magnetic_order": "none"}, "run_times": {"this_property": ["Our DFT code, r²SCAN single point with Bader charges (6 atoms, 726 k-points): 24 s on 4 vCPUs (AMD EPYC)."]}}